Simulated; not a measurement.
{"formula": "AcSnSbO6", "space_group": "P-31c", "property": "effective masses", "method": {"name": "r²SCAN without spin–orbit coupling or phonons, as the bare bands' conductivity masses, averaged over each edge's carriers at 300 K", "program": "The DFT code and BoltzTraP2 26.3.1"}, "notes": ["A carrier's mass is the harmonic mean over directions.", "The distance to the next band is the least at one k-point, among the states within 0.1 eV of the edge.", "Spin–orbit coupling on its heavy atoms can change the masses markedly.", "Coordinates of k are in the reciprocal axes of the conventional cell.", "The remaining notes are on the crystal's structure and ground state.", "The gap in r²SCAN is typically 20 to 30% too narrow, by our tests."], "caution": "Some of these results are doubtful; see the notes after them.", "structure": {"cell": {"a": 5.369, "c": 10.786}, "sites": [["Ac", "2b", 0, 0, 0], ["Sn", "2c", "1/3", "2/3", 0.25], ["Sb", "2d", "2/3", "1/3", 0.25], ["O", "12i", 0.0105, 0.3793, 0.6457]], "relaxed_in": "r²SCAN", "starting_structure": "a calculated one from the Alexandria database"}, "values": {"electron_mass_mₑ": 0.39, "electron_masses_by_direction_mₑ": {"in the ab plane": 0.37, "along c": 0.44}, "electron_density_of_states_mass_mₑ": 0.39, "effective_density_of_conduction_states_at_300_K_per_cm3": 6e+18, "conduction_bottom_at": "Γ", "distance_to_the_next_conduction_band_eV": 1.09, "hole_mass_mₑ": 3.0, "hole_masses_by_direction_mₑ": {"in the ab plane": 3.0, "along c": 3.1}, "hole_density_of_states_mass_mₑ": 10, "effective_density_of_valence_states_at_300_K_per_cm3": 7.9e+20, "valence_top_at": "near k = (0.14, 0.14, 0.25)", "distance_to_the_next_valence_band_eV": 0.0}, "ground_state": {"method": "r²SCAN", "program": "dft", "energy_above_hull_meV_per_atom": 0, "magnetic_order": "none"}, "notes_on_the_results": {"on_the_method": {"known_error": "We have no test on bands as narrow as its holes', whose masses depend strongly on the functional, and whose real carriers often hop as small polarons, while in our tests the electrons' masses of 12 semiconductors were 8% off HSE06's."}}, "run_times": {"this_property": ["r²SCAN single point with band energies, 2 runs (18 atoms, 48 k-points): 26 s (bands at 1 k-point) and 46 s (bands at 35 k-points) on 4 vCPUs (Intel Xeon).", "r²SCAN single point with band energies, 5 runs (18 atoms, 48 k-points): from 17 s (bands at 66 k-points) to 46 s (bands at 320 k-points) on 16 vCPUs, summing to 3.0 min.", "BoltzTraP2, band interpolation and Boltzmann transport (18 atoms, 9 bands, 531 irreducible k-points): 24 s on 4 vCPUs (AMD EPYC).", "Together these used 54 vCPU-minutes."]}}